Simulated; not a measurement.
{"formula": "Li4InAsO6", "space_group": "C2", "property": "point defect", "of": {"defect": "Si on As's site"}, "method": {"name": "HSE06 supercell at one k-point, with the atoms held where r²SCAN left them after a search in PBEsol, and corrected for its size", "program": "VASP 6.6.1, with our DFT code for the band gap and the permittivities, and pydefect 0.10.1 for the correction", "known_error": "Only two deep acceptors' levels were checked, which were 0.06 and 0.13 eV deeper than measured; it binds localised holes less deeply than our study in r²SCAN, by up to 2 eV in the widest gaps."}, "notes": ["Charges from +1 to −1 were calculated, in a supercell of 96 atoms whose images lie 10.2 Å apart. There, at one mean-value k-point, away from Γ, VASP relaxed ten defect structures with PBEsol, and then, with r²SCAN, the best at each charge that the defect held. A relaxation stops, often at its first step in the second functional, once it is predicted to gain under 4 meV more in the first or 8 meV in the second, and that gain is counted. One that runs out of steps may have up to 50 meV left. The size correction (after Kumagai and Oba) uses a static permittivity of 12.1 to 18.3 by axis.", "Only the nearest neighbours are listed, so longer bonds may be left out.", "The remaining notes are on the crystal's structure and ground state.", "The gap in r²SCAN is typically 20 to 30% too narrow, by our tests."], "caution": "Some of these results are doubtful; see the notes after them.", "values": {"host_band_gap_eV": 4.89, "stable_charges": [0, -1], "further_charges_may_be_stable": true, "transition_levels": [{"charges": "0/-1", "above_valence_band_eV": 1.05, "below_conduction_band_eV": 3.84}]}, "structure": {"cell": {"a": 5.172, "b": 9.079, "c": 5.083, "beta": 109.05}, "sites": [["Li", "2a", 0, 0, 0], ["Li", "2a", 0, 0.2927, 0], ["Li", "2a", 0, 0.6666, 0], ["Li", "2b", 0, 0.819, 0.5], ["In", "2b", 0, 0.4836, 0.5], ["As", "2b", 0, 0.152, 0.5], ["O", "4c", 0.218, 0.0094, 0.729], ["O", "4c", 0.2222, 0.1524, 0.2791], ["O", "4c", 0.2166, 0.2977, 0.7289]], "relaxed_in": "r²SCAN", "starting_structure": "a calculated one from the Open Quantum Materials Database"}, "ground_state": {"method": "r²SCAN", "program": "our DFT code", "energy_above_hull_meV_per_atom": 89, "magnetic_order": "none"}, "notes_on_the_results": {"notes": ["VASP then ran HSE06 on three of the defect's structures and on the perfect cell, with the atoms held. Those are the states that were stable in r²SCAN or might become so, and the hybrid hasn't tested any other charge. The valence-band top is the perfect cell's highest level, moved by r²SCAN's step from its k-point to the true top, and the gap of 4.9 eV is HSE06's by our DFT code.", "As the Fermi level rises through the gap, the defect's charge goes from 0 to −1. (0/−1) lies 1.05 eV above the valence-band top and 3.84 eV below the conduction-band bottom. No positive state was found to be stable in the gap (but no starting structure put a second hole into the first one's distortion).", "Counting from the valence-band top, the study from r²SCAN's energies, in the same gap, has (0/−1) at 1.63 eV. That study's energy at a charge of 0 isn't plain r²SCAN's, whose self-interaction tends to spread a carrier. The trapped hole's energy is taken from its orbital, as calculated in the same structure without that carrier.", "At a charge of −1, it has 6 O at 1.82 to 1.85 Å, where As had 6 O at 1.86 Å. At a charge of 0, with one unpaired electron and 89% of the atoms' spin on two O, it has 6 O at 1.78 to 1.83 Å, where As had 6 O at 1.86 Å.", "With self-interaction taken out, the study in r²SCAN traps a hole 1.63 eV from the valence-band top, at a charge of 0. Methods can differ by half an eV or more on such a carrier, even on one structure.", "At a charge of +1, r²SCAN's own state would be stable. It is left out, since this method can't put a further hole's energy on the same footing as the trapped first one's, so the defect may well turn positive.", "HSE06 often makes so wide a gap too narrow, by a few tenths of an eV or, in the widest, by over 2 eV, so levels may lie further from one edge or both than is given, and one just inside the true gap may be missed."]}, "run_times": {"this_property": ["Our DFT code, r²SCAN single point (12 atoms, 100 k-points): 17 s on 4 vCPUs (Intel Xeon).", "Our DFT code, HSE06 single point with band energies (12 atoms, 48 k-points, bands at 1 k-point): 2.2 min on 16 vCPUs (Intel Xeon).", "Our DFT code, r²SCAN single point with band energies (12 atoms, 192 k-points, bands at 4 k-points): 28 s on 4 vCPUs (Intel Xeon).", "Our DFT code, r²SCAN DFPT Γ-point phonons, permittivity and Born charges with their ground state (12 atoms, 100 k-points, further k-points of its own for the field's response): 37 s on 16 vCPUs (Intel Xeon).", "pydefect, finite-size charge corrections, 18 runs: 2 to 3 s each on 4 vCPUs (AMD EPYC), summing to 39 s.", "Its runs, timed or not, include those on the perfect crystal, and the semilocal search for the defect's structures."]}}